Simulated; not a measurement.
{"formula": "Hg3Sb2Br2", "space_group": "P-1", "property": "orbital make-up of the electronic states", "method": {"name": "r²SCAN+rVV10, with Löwdin's projections of the states", "program": "our DFT code", "known_error": "In our tests on 61 crystals, our DFT code and VASP agreed within 0.05 eV on a centre and 1 point on a share nine times in ten, but another choice of orbitals often changes a share by 10 to 60% of itself, and typically moves a centre by 0.1 eV, or by 0.3 for an early metal's d and 0.7 for a metal's p."}, "notes": ["Our DFT code projects the states on free atoms' orbitals, made orthogonal by Löwdin's method, and our own script averages over energy, so counts and shares are approximate.", "A shell's centre is the mean energy of the middle 80% of its filled states, over all its element's atoms, and its marks are the means around their 10% and 90% points. Its count includes its share of the bonds, so a formally empty shell has one too.", "Energies are from the valence-band top, and states are counted down to −17 eV. A shell may have gaps between its marks, so its centre is a mean and needn't be a level. Weight in a distant band can pull a mark far out, and the centre too.", "The shares of the highest filled and the lowest empty state are means over any states that are degenerate with them. Those within 0.3 eV can differ, since a flatter band nearby can outweigh that state.", "The rest of the states lies in shells that aren't named, such as most elements' outer s, or in no orbital, as between the atoms. Most metals' empty p shells aren't projected on, so their neighbours' counts and shares take in part of that weight.", "These states are calculated without spin–orbit coupling, which would split Br 4p, Hg 5d and Sb 5p."], "caution": "The crystal's structure or ground state is in some doubt; see the notes after the results.", "structure": {"cell": {"a": 4.636, "b": 6.424, "c": 8.7, "alpha": 77.93, "beta": 76.8, "gamma": 70.24}, "sites": [["Hg", "1a", 0, 0, 0], ["Hg", "2i", 0.2123, 0.2429, 0.3132], ["Sb", "2i", 0.2825, 0.3174, -0.0048], ["Br", "2i", 0.1255, 0.1943, 0.6182]], "relaxed_in": "r²SCAN+rVV10", "starting_structure": "a calculated one from the Alexandria database"}, "values": {"filled_shells": {"Hg 5d": {"electrons_per_atom": 9.9, "centre_eV": -7.31, "lower_mark_eV": -7.8, "upper_mark_eV": -6.8}, "Sb 5s": {"electrons_per_atom": 1.9, "centre_eV": -9.28, "lower_mark_eV": -11.3, "upper_mark_eV": -4.1}, "Sb 5p": {"electrons_per_atom": 3.5, "centre_eV": -2.91, "lower_mark_eV": -7.0, "upper_mark_eV": -1.0}, "Br 4p": {"electrons_per_atom": 5.6, "centre_eV": -3.3, "lower_mark_eV": -5.7, "upper_mark_eV": -2.3}}, "shares_within_0.3_eV_of_the_valence_band_top_percent": {"Sb 5p": 82, "Sb 5s": 4, "Hg 5d": 1, "Br 4p": 1, "the rest": 12}, "shares_within_0.3_eV_of_the_conduction_band_bottom_percent": {"Sb 5p": 74, "Sb 5s": 9, "Hg 5d": 1, "Br 4p": 1, "the rest": 15}, "shares_of_the_highest_filled_state_percent": {"Sb 5p": 85, "Sb 5s": 4, "Hg 5d": 2, "Br 4p": 1, "the rest": 8}, "shares_of_the_lowest_empty_state_percent": {"Sb 5p": 73, "Sb 5s": 11, "the rest": 15}}, "ground_state": {"method": "r²SCAN+rVV10", "program": "our DFT code", "energy_above_hull_meV_per_atom": 56, "magnetic_order": "none"}, "notes_on_the_results": {"notes": ["The remaining notes are on the crystal's structure and ground state.", "In r²SCAN+rVV10, a gap as narrow as this crystal's is often half the real one, or less."]}, "run_times": {"this_property": ["Our DFT code, r²SCAN+rVV10 single point with density of states (7 atoms, 140 k-points, 910-point k-mesh for the density of states): 71 s on 16 vCPUs (Intel Xeon)."]}}